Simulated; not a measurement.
{"series": "Guests put into the same voids of amorphous NbN, in which only the guest changes", "guest": "Sb", "host": "amorphous NbN", "what": "One extra Sb atom, put in turn into each cell's roomiest void and the roomiest that lies 4.5 Å or more from that, and the lowest way that was found out of the place in which it comes to rest. That can be the site of a host atom, which it has pushed away. These are single hops, often uphill or with neighbours moving too, and not a path across the film.", "method": "Plane-wave PAW DFT in our DFT code, in neutral cells at the host's own lattice, with a Gaussian smearing of 0.1 eV and no vibrational terms. r²SCAN relaxed the atoms to about 0.025 eV/Å, and ran climbing-image elastic bands to 0.06, at the one k-point (¼, ¼, ¼) and without the program's default test that a top has only one unstable direction. Its energies are single points with a search for lower electronic states, on a shifted 2×2×2 mesh, with a smooth cutoff centred on 510 eV, and are extrapolated to no smearing. PBEsol and RPBE have the same structures, scaled to the host's volume in that functional, with no relaxation or search of their own, so a very low barrier can come out negative. They start from r²SCAN's state, or for a foreign guest from V to Ni afresh, with a moment on it.", "search": "The learned potential PET-MAD-S 1.6 let the guest fall, up to six times, to any lower state that it found within 2 Å or behind a barrier under 0.3 eV. It then pulled it in up to 16 directions until it rested in a well 2 Å or more away, and relaxed up to six of those paths. r²SCAN ran up to four of the lowest. From r²SCAN's start, another learned potential then made bands to up to 32 points around the guest, and r²SCAN ran up to three of the lowest. Where r²SCAN met a lower start, both searches proposed again from there, for up to six rounds in all. r²SCAN's lowest band from the last start that moves the guest 1.8 Å or more is given, with any that ends in a well preferred.", "definitions": "The solution energy is the cell's with the guest, less the host's and that of an atom of the guest's element. Where the host relaxed to a lower state once the guest was taken out, that state is the reference (host_settled_by_eV). The barrier is the path's top over its start, and the top over the element is the sum of those two. Any settling of the glass along the path counts in its top and end. Where the guest's resting place includes the chief moves of a still lower state, which the same cell reached once a guest was taken out in another run, that one is the reference (host_settled_in_another_run_by_eV). An element's reference is its crystal, relaxed in each functional: rhombohedral Sb. A rate is (kT/h) exp(−barrier/kT), with that prefactor assumed, for a guest that is already at the start. It ignores the hop back, and so is no rate of diffusion. Neighbours lie within 0.45 Å of the sum of the two covalent radii. Charges and volumes are Bader's, and are null where the program warned of unstable basins at or beside the guest, and for Be, whose charges proved erratic. Moments are Hirshfeld's, and in a host that is otherwise no magnet a small one on the cell alone may be an artefact. atoms_near lists those within 3.6 Å of the guest, by their x, y and z from it in Å. band is at the one k-point, and gives each image's distance of the guest from its start in Å, and its energy in eV. Of the other bands, an unfinished one was usually stopped as too high, so its top is no saddle, and one to no well ends under 0.05 eV below its top. band's_warnings are the program's own codes. estimated_change_at_a_relaxed_volume_eV comes from the pressures and the bulk modulus, and isn't included in any value.", "lab_check": "This missed its check. It rests on three loose measurements of Cu's activation energy, with a mark of 25% on average. The last probably includes the energy of solution, and our mean top over the element is 58% under it. We found no value that we could use for amorphous Ta–N, Ta–Si–N, Ti–Si–N, W–N or a carbide. In 32 scored cases in metallic glasses the same barrier was on average 53% off, and too low in all. So these single hops' barriers and rates shouldn't be taken for those of long-range diffusion. No solution energy was checked.", "known_errors": "Sites differ, so in nitrides and carbides a case's mean solution energy has a standard error of about 0.24 eV (34% of its typical size), and its mean barrier one of 0.23 eV (18%). In other hosts those are 0.16 eV (26%) and 0.18 eV (16%). A missed path leaves a barrier too high, and a missed site leaves a solution energy too high and usually its barrier too low. A settling of the glass that no run exposed counts as binding, and leaves a solution energy too low. The later rounds of the search lowered the first round's top by over 0.1 eV in 161 of 791 voids. In 5% of hops the motion across the top is chiefly the host's, so the barrier of the guest's own step may differ. In 15 cases, a search twice as hard from another seed moved 90 solution energies by a mean of 0.24 eV (31% of their mean size): 22 down and 14 up by over 0.1 eV, and at worst by 2.0. It moved 88 barriers by a mean of 0.29 eV (22% of their mean size): 22 down and 24 up by over 0.1 eV, and at worst by 2.5. It moved those 15 cases' mean barriers by a mean of 0.16 eV (12% of their mean size). Going from the one k-point to the mesh moved 1309 barriers of voids and vacancies by a mean of 0.05 eV (5% of their mean size), and a 3×3×3 mesh then moved 16 voids' barriers by a mean of 0.02 eV (1% of their mean size). VASP's r²SCAN, on the same structures, differed from 23 barriers by a mean of 0.005 eV (0.5% of their mean size). The test of a top's order left 13 voids' barriers unchanged, 12 of them in metallic glasses. Three more, in trial cells of nitrides, gave no comparison, as the repeat found a lower start. No larger cell was tried.", "the_host": {"cells": "3 periodic cells with no surface, chosen from four or five for a low energy and no strong Bragg peak, though so small a cell can be partly ordered or demixed. Learned potentials quenched them from the melt (NEP89, under 1 GPa, at about 100 K/ps; PET-MAD-S 1.6 at about 200 K/ps), with springs to keep hot anions from pairing. The learned PET-MAD-S 1.6 annealed each briefly and kept whichever of 500 or more local disturbances, swaps of unlike atoms among them, lowered it, and r²SCAN relaxed it to about zero stress. Such a glass can still settle further, and a deposited film can be more porous, less pure or crystalline.", "atoms_in_a_cell": {"N": 56, "Nb": 56}, "in_r²SCAN_without_spin": {"density_g_cm3": 7.47, "one_cell's_rough_bulk_modulus_GPa": 240, "states_at_the_Fermi_level_per_eV_and_atom": 0.36, "mean_Bader_charges_e": {"N": -1.64, "Nb": 1.64}}}, "over_the_voids": {"solution_energy_eV": {"count": 6, "mean": {"r²SCAN": 1.68, "PBEsol": 1.27, "RPBE": 1.81}, "r²SCAN's_range": [0.46, 3.59], "r²SCAN's_standard_error": 0.51, "methods'_agreement_beyond_0.05_eV": {"on_each_member's_sign": {"agree": 5, "disagree": 0, "too_close_to_tell": 1}, "on_each_pair's_order": {"agree": 14, "disagree": 1}}}, "barrier_eV": {"count": 6, "mean": {"r²SCAN": 2.43, "PBEsol": 2.33, "RPBE": 2.31}, "r²SCAN's_range": [1.24, 3.7], "r²SCAN's_standard_error": 0.39, "methods'_agreement_beyond_0.05_eV": {"on_each_member's_sign": {"agree": 6, "disagree": 0}, "on_each_pair's_order": {"agree": 13, "disagree": 2}}}, "top_over_the_element_eV": {"count": 6, "mean": {"r²SCAN": 4.11, "PBEsol": 3.6, "RPBE": 4.12}, "r²SCAN's_range": [3.28, 5.48], "r²SCAN's_standard_error": 0.34, "methods'_agreement_beyond_0.05_eV": {"on_each_member's_sign": {"agree": 6, "disagree": 0}, "on_each_pair's_order": {"agree": 12, "disagree": 1, "too_close_to_tell": 2}}}}, "voids": [{"cell": 1, "took_the_site_of_a_host_atom": "N", "doubts": ["Some of these results are doubtful; see the notes after them."], "solution_energy_eV": {"r²SCAN": 3.59, "PBEsol": 3.12, "RPBE": 3.55}, "barrier_eV": {"r²SCAN": 1.89, "PBEsol": 1.66, "RPBE": 1.8}, "top_over_the_element_eV": {"r²SCAN": 5.48, "PBEsol": 4.78, "RPBE": 5.35}, "end_over_start_eV": {"r²SCAN": 0.46, "PBEsol": 0.49, "RPBE": 0.68}, "log10_of_the_hop's_rate_per_s": {"100 °C": {"r²SCAN": -12.6, "PBEsol": -9.5, "RPBE": -11.4, "spread": 3.1}, "400 °C": {"r²SCAN": -1.0, "PBEsol": 0.7, "RPBE": -0.3, "spread": 1.7}}, "in_r²SCAN": {"start's_distance_from_the_void_Å": 3.0, "at_the_start": {"neighbours": {"N": {"count": 1, "shortest_Å": 2.51, "mean_Å": 2.51}, "Nb": {"count": 6, "shortest_Å": 2.6, "mean_Å": 2.88}}, "charge_e": -0.49, "volume_Å³": 24.6, "moment_μB": 0.0, "atoms_near": "N 0.04 -0.32 -2.49; Nb -2.11 -1.51 0.19; Nb -0.03 0.04 2.69; Nb 2.01 -0.46 -1.76; N 1.17 1.66 1.93; Nb -0.50 2.70 0.85; N 0.91 2.69 -0.69; Nb 2.69 0.01 1.43; N 2.85 1.04 -0.48; N -0.98 -2.73 -1.09; Nb 0.96 -3.22 -0.45; Nb -1.86 -0.06 -3.06"}, "host_atoms_displaced_over_1_Å_at_the_start": {"N": 2, "Nb": 1}, "rise_in_the_cell's_pressure_on_insertion_GPa": 4.02, "estimated_change_at_a_relaxed_volume_eV": {"solution_energy": -0.29, "barrier": 0.12}, "at_the_top": {"neighbours": {"N": {"count": 2, "mean_Å": 2.26}, "Nb": {"count": 9, "shortest_Å": 2.76, "mean_Å": 3.05}}, "charge_e": -0.02, "volume_Å³": 21.4, "moment_μB": 0.0}, "moving_most_across_the_top": "N, 3.0 Å from the guest", "at_the_end": {"neighbours": {"N": {"count": 2, "shortest_Å": 2.32, "mean_Å": 2.36}, "Nb": {"count": 8, "shortest_Å": 2.69, "mean_Å": 2.94}}, "charge_e": -0.19, "volume_Å³": 21.5, "moment_μB": 0.0}, "jump_Å": 2.34, "neighbours_left_behind": 4, "other_atoms_that_moved_over_1_Å": ["N 2.1", "N 1.3", "Nb 1.0"], "band": [[0.0, 0.0], [0.3, 0.13], [1.0, 0.67], [1.5, 0.61], [1.7, 0.9], [1.9, 1.28], [2.0], [2.1, 1.82], [2.3, 1.28], [2.4, 0.86], [2.3, 0.67]], "other_bands'_tops_eV": ["2.91 (unfinished)", "3.35 (unfinished)"], "moved_with_spin": false, "rise_in_the_cell's_pressure_from_start_to_top_GPa": -0.95}, "notes_on_the_results": {"doubts": ["The motion across the top is chiefly that of other atoms, so the barrier of the hopping atom's own step may differ."]}}, {"cell": 1, "solution_energy_eV": {"r²SCAN": 2.71, "PBEsol": 2.31, "RPBE": 2.65}, "barrier_eV": {"r²SCAN": 1.24, "PBEsol": 1.39, "RPBE": 1.31}, "top_over_the_element_eV": {"r²SCAN": 3.95, "PBEsol": 3.7, "RPBE": 3.97}, "end_over_start_eV": {"r²SCAN": 1.04, "PBEsol": 1.29, "RPBE": 0.96}, "log10_of_the_hop's_rate_per_s": {"100 °C": {"r²SCAN": -3.9, "PBEsol": -5.9, "RPBE": -4.9, "spread": 2.0}, "400 °C": {"r²SCAN": 3.8, "PBEsol": 2.7, "RPBE": 3.3, "spread": 1.1}}, "in_r²SCAN": {"start's_distance_from_the_void_Å": 0.6, "at_the_start": {"neighbours": {"Nb": {"count": 9, "shortest_Å": 2.68, "mean_Å": 2.97}}, "charge_e": -0.73, "volume_Å³": 23.0, "moment_μB": 0.0, "atoms_near": "N -1.50 0.42 -2.08; Nb 1.34 0.26 2.31; Nb -1.83 -0.28 1.95; Nb 2.55 0.40 -0.98; Nb -1.03 -2.68 0.00; N 1.23 -0.23 -2.60; Nb 1.04 2.75 0.41; Nb -2.08 2.03 -0.69; N 1.04 -2.80 -0.01; Nb 0.19 1.74 -2.45; N -2.77 -1.44 0.39; N -0.60 -2.22 -2.17; N -0.72 -2.33 2.14; N 2.72 1.49 0.96; Nb 1.47 -2.31 -1.91; N -0.38 3.18 -0.97; Nb -2.60 -1.26 -1.88; N -0.33 -0.05 3.57"}, "host_atoms_displaced_over_1_Å_at_the_start": {"N": 2, "Nb": 1}, "rise_in_the_cell's_pressure_on_insertion_GPa": 4.26, "estimated_change_at_a_relaxed_volume_eV": {"solution_energy": -0.32, "barrier": 0.02}, "at_the_top": {"neighbours": {"Nb": {"count": 7, "shortest_Å": 2.62, "mean_Å": 2.88}}, "charge_e": -0.77, "volume_Å³": 24.3, "moment_μB": 0.0, "atoms_near": "Nb 1.41 2.19 -0.28; Nb 1.50 -1.33 1.71; Nb -1.67 -1.25 1.62; Nb -2.03 1.28 -1.24; N -1.27 -0.36 -2.48; N 1.38 -2.48 -0.25; N -0.27 2.39 -1.56; Nb 2.73 -0.44 -1.25; Nb 0.42 0.89 -2.90; N 3.06 0.75 0.54; N 0.00 -0.98 3.18; N -2.40 -2.34 -0.04; N 1.50 -1.01 -2.94; Nb -0.46 -3.43 -0.26; Nb -1.40 2.29 2.23; N -2.42 0.41 2.61"}, "moving_most_across_the_top": "the guest", "at_the_end": {"neighbours": {"Nb": {"count": 7, "shortest_Å": 2.58, "mean_Å": 2.76}}, "charge_e": -0.85, "volume_Å³": 23.1, "moment_μB": 0.0}, "jump_Å": 2.36, "neighbours_left_behind": 5, "other_atoms_that_moved_over_1_Å": ["N 1.6", "N 1.4"], "band": [[0.0, 0.0], [0.2, 0.22], [0.3, 0.36], [0.5, 0.59], [0.5, 1.11], [0.6, 1.09], [1.0, 1.2], [1.4, 1.17], [1.9, 1.13], [2.2, 1.02], [2.4, 0.94]], "other_bands'_tops_eV": ["1.20", "4.88 (unfinished)", "5.31 (unfinished)"], "moved_with_spin": false, "rise_in_the_cell's_pressure_from_start_to_top_GPa": -0.14}}, {"cell": 2, "solution_energy_eV": {"r²SCAN": 0.46, "PBEsol": 0.37, "RPBE": 0.84}, "barrier_eV": {"r²SCAN": 3.7, "PBEsol": 3.36, "RPBE": 3.65}, "top_over_the_element_eV": {"r²SCAN": 4.16, "PBEsol": 3.73, "RPBE": 4.49}, "end_over_start_eV": {"r²SCAN": 3.32, "PBEsol": 3.09, "RPBE": 3.29}, "log10_of_the_hop's_rate_per_s": {"100 °C": {"r²SCAN": -37.1, "PBEsol": -32.5, "RPBE": -36.4, "spread": 4.6}, "400 °C": {"r²SCAN": -14.5, "PBEsol": -12.0, "RPBE": -14.2, "spread": 2.5}}, "host_settled_in_another_run_by_eV": {"r²SCAN": 0.34}, "in_r²SCAN": {"start's_distance_from_the_void_Å": 1.2, "at_the_start": {"neighbours": {"Nb": {"count": 8, "shortest_Å": 2.71, "mean_Å": 2.96}}, "charge_e": -0.75, "volume_Å³": 24.3, "moment_μB": 0.0}, "host_atoms_displaced_over_1_Å_at_the_start": {"N": 3, "Nb": 1}, "rise_in_the_cell's_pressure_on_insertion_GPa": 2.31, "estimated_change_at_a_relaxed_volume_eV": {"solution_energy": -0.12, "barrier": 0.04}, "at_the_top": {"neighbours": {"N": {"count": 1, "shortest_Å": 2.25, "mean_Å": 2.25}, "Nb": {"count": 7, "shortest_Å": 2.7, "mean_Å": 2.99}}, "charge_e": -0.38, "volume_Å³": 24.8, "moment_μB": 0.0, "atoms_near": "N 1.14 -0.14 1.94; Nb -1.79 -0.53 -1.95; Nb 2.56 0.83 0.31; N -2.49 1.05 -0.75; Nb -0.74 -0.22 2.76; Nb 1.77 0.06 -2.43; Nb -2.89 0.18 0.97; N -2.70 -1.56 -0.30; Nb -0.60 2.80 1.42; N 1.52 -1.99 -2.02; N 2.15 1.94 -1.47; N 1.47 2.59 1.36; Nb 2.80 -1.93 -0.28; N -0.21 -0.23 -3.42; N -2.00 1.47 2.52; Nb -2.05 -2.68 1.13"}, "moving_most_across_the_top": "the guest", "at_the_end": {"neighbours": {"N": {"count": 1, "shortest_Å": 2.47, "mean_Å": 2.47}, "Nb": {"count": 7, "shortest_Å": 2.71, "mean_Å": 2.91}}, "charge_e": -0.45, "volume_Å³": 24.3, "moment_μB": 0.0}, "jump_Å": 2.68, "neighbours_left_behind": 5, "other_atoms_that_moved_over_1_Å": ["N 2.0", "Nb 1.5", "Nb 1.4", "N 1.2", "Nb 1.2"], "band": [[0.0, 0.0], [0.1, 0.05], [0.3, 0.44], [0.6, 1.05], [0.5, 0.99], [0.4, 0.29], [0.5, 1.27], [0.9, 2.48], [1.1, 2.62], [1.9, 3.69], [2.7, 3.24]], "band's_warnings": ["neb_end_point"], "other_bands'_tops_eV": ["4.09 (unfinished)", "6.63 (unfinished)", "4.17 (unfinished)"], "proposed_paths_that_gave_no_band": 1, "moved_with_spin": false, "rise_in_the_cell's_pressure_from_start_to_top_GPa": -0.52}}, {"cell": 2, "took_the_site_of_a_host_atom": "Nb", "doubts": ["Some of these results are doubtful; see the notes after them."], "solution_energy_eV": {"PBEsol": 0.8, "RPBE": 1.24}, "barrier_eV": {"r²SCAN": 3.29, "PBEsol": 3.44, "RPBE": 3.17}, "top_over_the_element_eV": {"r²SCAN": 4.5, "PBEsol": 4.24, "RPBE": 4.41}, "end_over_start_eV": {"r²SCAN": 2.84, "PBEsol": 3.25, "RPBE": 2.65}, "log10_of_the_hop's_rate_per_s": {"100 °C": {"r²SCAN": -31.5, "PBEsol": -33.5, "RPBE": -29.9, "spread": 3.6}, "400 °C": {"r²SCAN": -11.5, "PBEsol": -12.6, "RPBE": -10.6, "spread": 2.0}}, "host_settled_by_eV": {"r²SCAN": 0.86}, "in_r²SCAN": {"start's_distance_from_the_void_Å": 2.0, "at_the_start": {"neighbours": {"Nb": {"count": 7, "shortest_Å": 2.82, "mean_Å": 2.97}}, "charge_e": -0.55, "volume_Å³": 25.2, "moment_μB": 0.0, "atoms_near": "N 1.22 2.31 -0.09; N -2.22 -1.32 -0.82; Nb -1.22 -2.43 0.74; Nb 2.37 0.88 -1.30; Nb 1.99 -2.05 -0.81; Nb 1.95 1.50 1.69; Nb -0.06 2.49 -1.70; N -2.19 0.83 1.90; Nb 1.78 -1.35 2.09; N 1.66 -0.78 -2.48; N 0.90 -2.87 0.86; Nb -3.11 0.23 0.22; N -0.80 -1.67 2.73; N 1.00 0.36 3.26; Nb -2.34 -0.09 -2.58"}, "host_atoms_displaced_over_1_Å_at_the_start": {"Nb": 1}, "rise_in_the_cell's_pressure_on_insertion_GPa": 2.79, "estimated_change_at_a_relaxed_volume_eV": {"solution_energy": 0.03, "barrier": -0.06}, "at_the_top": {"neighbours": {"N": {"count": 2, "shortest_Å": 2.2, "mean_Å": 2.34}, "Nb": {"count": 7, "shortest_Å": 2.63, "mean_Å": 2.85}}, "charge_e": -0.06, "volume_Å³": 21.2, "moment_μB": 0.0, "atoms_near": "N -0.64 -0.99 1.86; N -0.28 1.87 -1.60; Nb 1.58 1.98 0.71; Nb -1.96 -1.81 0.45; Nb 1.64 0.94 -1.94; Nb -0.55 -1.70 -2.20; Nb -1.79 2.18 0.30; N 2.80 0.42 -0.28; N -2.92 0.27 0.69; N -0.44 -2.95 -0.58; Nb 0.83 0.15 2.96; N -0.94 1.88 2.37; Nb -1.54 0.88 -2.65; N 0.32 -0.11 -3.46; N -2.59 -1.19 -2.05; Nb -2.20 0.24 2.77"}, "moving_most_across_the_top": "the guest", "at_the_end": {"neighbours": {"N": {"count": 1, "shortest_Å": 2.49, "mean_Å": 2.49}, "Nb": {"count": 7, "shortest_Å": 2.7, "mean_Å": 2.84}}, "charge_e": -0.4, "volume_Å³": 22.3, "moment_μB": 0.0}, "jump_Å": 2.7, "neighbours_left_behind": 5, "other_atoms_that_moved_over_1_Å": ["N 1.6"], "band": [[0.0, 0.0], [0.0, 0.13], [0.3, 0.42], [0.7, 0.82], [1.2, 1.93], [1.7, 2.87], [2.3, 3.22], [2.5, 3.14], [2.6, 2.87], [2.7, 2.73]], "other_bands'_tops_eV": ["3.22", "2.29 (to no well)", "3.34 (unfinished)", "4.37 (unfinished)", "5.65 (unfinished)"], "moved_with_spin": false, "rise_in_the_cell's_pressure_from_start_to_top_GPa": 1.04}, "notes_on_the_results": {"doubts": ["The host settled by 0.9 eV around this guest, so its cell is no longer quite the one that other guests met."]}}, {"cell": 3, "solution_energy_eV": {"r²SCAN": 0.56, "PBEsol": -0.02, "RPBE": 0.89}, "barrier_eV": {"r²SCAN": 2.72, "PBEsol": 2.41, "RPBE": 2.39}, "top_over_the_element_eV": {"r²SCAN": 3.28, "PBEsol": 2.39, "RPBE": 3.28}, "end_over_start_eV": {"r²SCAN": 1.85, "PBEsol": 1.57, "RPBE": 1.61}, "log10_of_the_hop's_rate_per_s": {"100 °C": {"r²SCAN": -23.8, "PBEsol": -19.6, "RPBE": -19.3, "spread": 4.5}, "400 °C": {"r²SCAN": -7.2, "PBEsol": -4.9, "RPBE": -4.7, "spread": 2.5}}, "in_r²SCAN": {"start's_distance_from_the_void_Å": 0.8, "at_the_start": {"neighbours": {"Nb": {"count": 7, "shortest_Å": 2.82, "mean_Å": 3.05}}, "charge_e": -0.65, "volume_Å³": 27.7, "moment_μB": 0.0, "atoms_near": "N 0.28 -2.72 -0.28; Nb 2.63 -0.24 1.01; Nb 0.34 0.80 2.71; Nb 1.57 2.38 0.21; N 0.54 2.39 -1.57; Nb -0.17 -2.48 1.70; Nb -2.25 -0.18 2.23; N -2.34 -1.95 1.13; Nb 2.15 1.06 -2.22; N 0.58 0.12 -3.23; N -2.46 0.21 -2.23; N -3.20 0.76 0.57; Nb -0.84 1.70 -2.76; N 2.17 1.59 2.11; N -0.52 -1.06 3.26; Nb -1.06 -1.18 -3.10; Nb -3.29 -1.05 -0.63; N -1.47 1.81 2.64; N -1.97 -2.49 -1.60"}, "host_atoms_displaced_over_1_Å_at_the_start": {"N": 8, "Nb": 3}, "rise_in_the_cell's_pressure_on_insertion_GPa": 1.85, "estimated_change_at_a_relaxed_volume_eV": {"solution_energy": -0.07, "barrier": 0.01}, "at_the_top": {"neighbours": {"Nb": {"count": 8, "shortest_Å": 2.7, "mean_Å": 3.01}}, "charge_e": -0.42, "volume_Å³": 24.6, "moment_μB": 0.0}, "moving_most_across_the_top": "Nb, 2.9 Å from the guest", "at_the_end": {"neighbours": {"Nb": {"count": 8, "shortest_Å": 2.7, "mean_Å": 3.07}}, "charge_e": -0.44, "volume_Å³": 25.5, "moment_μB": 0.0}, "jump_Å": 2.97, "neighbours_left_behind": 4, "other_atoms_that_moved_over_1_Å": ["Nb 1.8", "N 1.8", "N 1.0"], "band": [[0.0, 0.0], [0.2, 0.2], [0.4, 0.42], [0.4, 0.87], [0.8, 1.24], [1.6, 2.12], [2.1, 2.47], [2.5, 2.6], [2.7, 2.41], [2.8, 2.12], [3.0, 1.78]], "other_bands'_tops_eV": ["3.00 (unfinished)"], "moved_with_spin": false, "rise_in_the_cell's_pressure_from_start_to_top_GPa": -0.08}}, {"cell": 3, "solution_energy_eV": {"r²SCAN": 1.55, "PBEsol": 1.05, "RPBE": 1.7}, "barrier_eV": {"r²SCAN": 1.75, "PBEsol": 1.72, "RPBE": 1.55}, "top_over_the_element_eV": {"r²SCAN": 3.31, "PBEsol": 2.77, "RPBE": 3.24}, "end_over_start_eV": {"r²SCAN": 1.57, "PBEsol": 1.5, "RPBE": 1.36}, "log10_of_the_hop's_rate_per_s": {"100 °C": {"r²SCAN": -10.8, "PBEsol": -10.4, "RPBE": -8.0, "spread": 2.8}, "400 °C": {"r²SCAN": 0.0, "PBEsol": 0.3, "RPBE": 1.6, "spread": 1.6}}, "in_r²SCAN": {"start's_distance_from_the_void_Å": 1.8, "at_the_start": {"neighbours": {"Nb": {"count": 6, "shortest_Å": 2.69, "mean_Å": 2.9}}, "charge_e": -0.72, "volume_Å³": 26.1, "moment_μB": 0.0, "atoms_near": "Nb 0.78 -0.87 2.43; Nb -2.07 0.35 -1.81; Nb 0.13 2.63 -0.95; Nb -0.52 -2.60 -0.94; Nb -1.98 -1.57 1.32; N -0.17 -2.63 1.40; N -0.53 -1.33 -2.67; N -1.89 2.38 -0.67; N 0.20 2.96 1.05; N 1.53 1.69 -2.21; N 3.09 1.11 0.25; N 2.12 -0.98 -2.44; Nb 0.66 0.25 -3.38; N 0.70 1.24 3.17; Nb 2.22 1.94 1.86; N -3.00 0.36 1.79"}, "host_atoms_displaced_over_1_Å_at_the_start": {"N": 3, "Nb": 2}, "rise_in_the_cell's_pressure_on_insertion_GPa": 2.5, "estimated_change_at_a_relaxed_volume_eV": {"solution_energy": -0.12, "barrier": -0.18}, "at_the_top": {"neighbours": {"Nb": {"count": 7, "shortest_Å": 2.68, "mean_Å": 3.04}}, "charge_e": -0.59, "volume_Å³": 26.7, "moment_μB": 0.0}, "moving_most_across_the_top": "the guest", "at_the_end": {"neighbours": {"Nb": {"count": 7, "shortest_Å": 2.7, "mean_Å": 2.91}}, "charge_e": -0.68, "volume_Å³": 25.5, "moment_μB": 0.0}, "jump_Å": 2.47, "neighbours_left_behind": 4, "other_atoms_that_moved_over_1_Å": ["N 1.8"], "band": [[0.0, 0.0], [0.1, 0.13], [0.2, 0.48], [0.3, 1.01], [0.3, 1.25], [0.4, 1.14], [1.0, 1.43], [1.4, 1.66], [1.9, 1.72], [2.3, 1.58], [2.5, 1.48]], "other_bands'_tops_eV": ["1.72"], "moved_with_spin": false, "rise_in_the_cell's_pressure_from_start_to_top_GPa": 1.52}}], "run_times": ["a search for paths on the learned potential PET-MAD-S 1.6 (113 atoms): 5,168 s on 16 vCPUs (Intel Xeon).", "r²SCAN relaxations and elastic bands in our DFT code, for a guest in a void, 11 runs (113 atoms): 28 to 125 s each on one H100.", "searches for saddles and their ends with a learned potential, and not DFT, 6 runs (113 atoms): 31 to 61 s each on one shared H100.", "searches for lower electronic states, and single points in r²SCAN, PBEsol and RPBE, in our DFT code, 8 runs (112 to 113 atoms): 30 to 84 s each on one H100.", "a search for paths on the learned potential PET-MAD-S 1.6 (113 atoms): 3,522 s on 4 vCPUs (AMD EPYC).", "r²SCAN relaxation of an element's crystal in our DFT code (2 atoms): 18 s on 8 vCPUs (AMD EPYC).", "PBEsol relaxation of an element's crystal in our DFT code (2 atoms): 12 s on 8 vCPUs (AMD EPYC).", "RPBE relaxation of an element's crystal in our DFT code (2 atoms): 16 s on 8 vCPUs (AMD EPYC).", "searches for lower electronic states, and single points in r²SCAN, PBEsol and RPBE, in our DFT code, 3 runs (112 atoms): 28 to 33 s each on one H200."]}